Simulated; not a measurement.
{"material": "amorphous SiO₂/largely crystalline HfO₂ with an oxide layer of B, at 10.9×10¹⁴ cations/cm²", "family": "thinner and thicker dipole layers between amorphous silica and largely crystalline hafnia", "design": {"dopant": "B", "codopant": null, "share": 50, "cations": 12}, "added_cations_1e14_per_cm2": {"B": 10.88}, "method": "Learned potentials made this structure. NEP89 quenched the two films, and PET-MAD relaxed them, and then, with every mass set to 25 u, melted the middle of the stack at 5000 K, held it at 3200 K for 4.5 ps, cooled it to 1400 K in 9 ps and then to 100 K, and relaxed it. r²SCAN at 500 eV (PAW, Γ point, dipole correction) then relaxed it for up to 12 steps, towards 0.12 eV/Å. Atoms tagged 0 stayed where the potentials put them, and those tagged 2 moved as one body. The undoped stacks' and crystalline oxides' values were calculated beforehand in the DFT code, with the same PAW files. A threshold shift is the vacuum step of a blank, which is the same stack with a layer of HfO₂, less this stack's. The blank's layer has as many cations as this one. What HSE06 adds to the blank is taken from a blank with eight. No cell was tested for whether bonds still join the silica to the hafnia.", "check_against_measurements": "At this dose the method failed its check. With La, Al and Y, mean shifts from the blank were 0.37 V off, where predicting no shift gives 0.29, though the three came out in the measured order. From the stack with no layer, which wasn't the check's zero, they were 0.20 V off. The measured values were interpolated or scaled from other doses, and the other elements and quantities are unchecked at this one. No measured shift was compared for B.", "limits": "There is no silicon channel, gate metal or fixed charge, and the layer was put at the interface by hand. The potentials have no explicit long-range electrostatics. PET-MAD's energies favour large dipoles more than r²SCAN's do, so it probably exaggerates differences between layers. The slab's free faces can set its gap. The melt's height is fixed by an assumed volume for each oxide, which the added thickness mostly repeats.", "note": "This is one small glass. Its step scatters from glass to glass by 0.6 to 1.2 V, depending on the layer, so only the mean of many is a prediction. A state's shares are as the DFT code divides it among the atoms, and another division would give other shares.", "zero_of_the_shifts": "The blank only adds HfO₂ to HfO₂, which should shift nothing, yet its vacuum step lies 0.41 ± 0.05 V from that of the stack with no layer, for an unknown cause. So the zero of these shifts is unsure by about that much, and those from the blank were mostly more negative than the measured ones. This layer's mean shift is negative from the blank and positive from the stack with no layer, so the calculation doesn't show which way it moves a threshold.", "threshold_shift_of_all_cells_V": {"mean": -0.184, "standard_error": 0.105, "cells": 127, "mean_from_the_stack_with_no_layer": 0.22}, "r2SCAN": {"vacuum_step_hafnia_less_silica_eV": -2.244, "slab_gap_eV": 4.277, "highest_filled_state_shares": {"O": 0.94, "Si": 0.0, "Hf": 0.05, "B": 0.0}, "lowest_empty_state_shares": {"O": 0.4, "Si": 0.0, "Hf": 0.6, "B": 0.0}, "threshold_shift_V": 0.451, "largest_force_left_eV_per_angstrom": 0.082, "dopants": {"B": {"effective_coordination_number": 2.98, "oxygen_bond_angstrom": 1.369, "share_of_its_oxygens_on_Si": 0.31, "share_of_its_oxygens_on_Hf": 0.45}}, "Si_O_Si_bridges": 41, "oxygens_on_one_Si": 14, "O_O_bonds": 0}, "structure_from_the_learned_potentials": {"cell_angstrom": [10.5, 10.5, 30.0], "elements": "O O O O O O Si Si Si O O O Si O Si Si Si Si O O O O O Si O O O Si O O Si O O O Si O O O Si O O Si O O O O O Si Si O Si O O O O O Si O O Si O Si O Si Si Si O O Si O O O O Hf Hf O Hf Hf O O Hf O O O Hf O O O O O O O Hf O Hf O O O O O Hf Hf O O O Hf Hf Hf O Hf O Hf O O O Hf O Hf O O O O O Hf O O O O O Hf O O Hf O Hf O O O Hf O O Hf Hf O O O O O O B B O O O O O B B B B B O O O B O O B B B O O B O", "tags": "110011000000110100011000011101011011011011000001000010111000010101010111122221121222212121222121212221222112111121121212212111122212111111112212111111111111111111111111111111", "positions_angstrom": [[1.323, 5.985, 11.966], [2.722, 2.508, 11.354], [2.245, 6.961, 6.124], [9.739, 0.756, 5.338], [0.374, 1.437, 11.035], [6.866, 10.226, 10.595], [4.377, 3.445, 6.906], [8.325, 4.834, 6.686], [2.793, 5.748, 7.053], [3.972, 4.904, 6.274], [1.731, 2.239, 8.976], [9.006, 8.667, 5.666], [7.563, 6.137, 15.792], [4.355, 9.433, 12.575], [6.05, 4.673, 8.914], [7.794, 0.245, 11.893], [5.438, 9.182, 6.742], [8.047, 7.608, 6.463], [8.058, 1.578, 7.109], [3.662, 2.156, 13.786], [3.658, 8.063, 10.464], [2.16, 9.079, 7.875], [0.265, 2.458, 6.914], [9.608, 6.411, 8.697], [4.755, 3.789, 8.466], [6.904, 3.904, 10.085], [3.032, 4.539, 12.886], [0.371, 10.35, 11.224], [3.973, 8.956, 6.067], [9.532, 4.911, 12.606], [6.451, 1.424, 6.986], [7.631, 1.887, 11.755], [5.388, 6.971, 20.404], [10.213, 9.863, 7.545], [10.492, 5.254, 11.368], [0.556, 3.95, 10.597], [1.187, 9.284, 5.468], [5.546, 6.104, 9.552], [4.327, 1.906, 15.235], [9.506, 5.06, 7.799], [9.597, 6.084, 10.284], [3.698, 3.095, 12.488], [5.422, 9.258, 8.385], [1.712, 4.614, 7.525], [3.032, 2.526, 6.792], [6.487, 8.022, 6.336], [5.645, 2.652, 6.274], [4.005, 6.62, 9.815], [9.346, 2.083, 6.248], [3.34, 6.514, 8.365], [2.411, 8.58, 6.339], [6.914, 4.845, 7.533], [7.352, 10.237, 13.372], [8.411, 7.38, 8.072], [0.283, 9.426, 9.933], [9.367, 10.188, 11.867], [1.373, 2.565, 10.507], [0.404, 7.352, 8.468], [8.251, 6.157, 5.749], [1.647, 2.975, 7.547], [6.047, 0.08, 6.183], [3.453, 9.499, 11.23], [5.942, 1.275, 8.519], [6.768, 3.261, 11.589], [10.173, 9.781, 5.924], [5.654, 10.465, 9.489], [8.738, 3.546, 5.765], [4.229, 0.09, 10.288], [0.667, 8.96, 8.489], [5.193, 3.07, 11.882], [1.921, 9.917, 11.68], [5.533, 9.62, 17.127], [2.566, 6.515, 15.532], [2.027, 4.433, 23.13], [9.024, 4.427, 23.136], [0.275, 0.291, 22.838], [0.28, 7.016, 24.231], [9.086, 5.076, 18.97], [5.568, 9.541, 20.936], [7.278, 5.542, 22.851], [8.961, 0.279, 18.908], [7.278, 0.293, 22.845], [5.53, 5.873, 24.662], [0.26, 3.013, 22.647], [3.776, 1.763, 24.231], [3.016, 3.396, 18.538], [2.025, 0.623, 24.648], [1.832, 3.885, 16.632], [5.524, 3.061, 24.615], [2.07, 7.204, 20.424], [2.035, 8.316, 24.594], [3.794, 8.265, 22.643], [0.271, 1.765, 24.23], [6.151, 5.34, 15.961], [3.785, 7.018, 24.23], [10.196, 1.254, 17.174], [9.031, 8.314, 24.608], [8.774, 9.977, 16.538], [2.031, 5.876, 24.654], [2.019, 3.063, 24.597], [5.53, 9.678, 23.126], [3.822, 8.058, 20.544], [9.027, 0.618, 24.656], [3.78, 0.293, 22.836], [5.535, 8.315, 24.606], [7.069, 2.826, 20.575], [1.714, 2.001, 17.331], [5.53, 4.427, 23.139], [0.07, 7.939, 16.055], [5.868, 0.04, 19.11], [2.053, 4.2, 21.049], [3.71, 3.138, 20.485], [5.522, 0.618, 24.654], [8.97, 3.87, 20.906], [3.977, 7.767, 16.916], [7.274, 1.764, 24.238], [4.133, 9.193, 18.845], [9.026, 9.677, 23.129], [10.15, 6.845, 18.931], [9.033, 5.871, 24.66], [3.784, 3.014, 22.65], [4.806, 3.402, 15.768], [3.782, 5.54, 22.846], [0.361, 8.238, 20.303], [7.992, 6.234, 20.15], [7.491, 0.915, 20.242], [5.489, 4.043, 21.005], [9.018, 3.061, 24.614], [7.272, 3.011, 22.653], [2.029, 9.682, 23.123], [1.946, 9.77, 20.783], [0.277, 5.539, 22.845], [7.181, 7.923, 20.586], [2.088, 0.628, 18.755], [0.414, 2.956, 20.581], [10.31, 9.287, 18.615], [9.061, 9.089, 20.992], [7.26, 1.24, 17.785], [9.172, 7.969, 17.391], [7.605, 3.443, 18.662], [0.274, 8.264, 22.645], [7.283, 7.018, 24.237], [6.666, 9.768, 15.183], [7.284, 8.262, 22.648], [7.516, 9.06, 18.865], [3.268, 5.607, 17.624], [5.577, 0.91, 15.172], [7.243, 4.317, 12.749], [1.811, 8.592, 14.584], [4.438, 8.462, 13.517], [2.686, 4.364, 17.551], [5.394, 8.506, 14.458], [0.125, 3.811, 18.833], [3.142, 1.361, 16.203], [8.265, 5.66, 14.424], [8.539, 5.876, 17.121], [2.056, 0.497, 20.092], [6.001, 3.978, 16.022], [9.956, 0.171, 16.358], [2.584, 5.407, 11.926], [2.607, 7.478, 14.555], [2.23, 1.666, 20.824], [3.368, 5.534, 10.822], [7.551, 7.766, 15.946], [8.333, 4.959, 13.245], [3.523, 7.416, 13.545], [10.162, 1.232, 20.077], [7.306, 2.587, 17.58], [3.258, 6.611, 16.692], [0.761, 8.89, 15.39], [5.14, 1.802, 19.761], [7.082, 3.181, 16.379], [4.521, 8.816, 17.559], [0.453, 10.242, 15.523]]}, "structure_after_r2SCAN": {"cell_angstrom": [10.5, 10.5, 30.0], "elements": "O O O O O O Si Si Si O O O Si O Si Si Si Si O O O O O Si O O O Si O O Si O O O Si O O O Si O O Si O O O O O Si Si O Si O O O O O Si O O Si O Si O Si Si Si O O Si O O O O Hf Hf O Hf Hf O O Hf O O O Hf O O O O O O O Hf O Hf O O O O O Hf Hf O O O Hf Hf Hf O Hf O Hf O O O Hf O Hf O O O O O Hf O O O O O Hf O O Hf O Hf O O O Hf O O Hf Hf O O O O O O B B O O O O O B B B B B O O O B O O B B B O O B O", "tags": "110011000000110100011000011101011011011011000001000010111000010101010111122221121222212121222121212221222112111121121212212111122212111111112212111111111111111111111111111111", "positions_angstrom": [[1.37, 6.064, 11.887], [2.796, 2.542, 11.262], [2.245, 6.961, 6.124], [9.739, 0.756, 5.338], [0.411, 1.47, 11.074], [6.866, 10.211, 10.568], [4.377, 3.445, 6.906], [8.325, 4.834, 6.686], [2.793, 5.748, 7.053], [3.972, 4.904, 6.274], [1.731, 2.239, 8.976], [9.006, 8.667, 5.666], [7.433, 6.156, 15.638], [4.322, 9.435, 12.549], [6.05, 4.673, 8.914], [7.78, 0.237, 11.862], [5.438, 9.182, 6.742], [8.047, 7.608, 6.463], [8.058, 1.578, 7.109], [3.524, 2.124, 13.713], [3.671, 8.09, 10.422], [2.16, 9.079, 7.875], [0.265, 2.458, 6.914], [9.608, 6.411, 8.697], [4.755, 3.789, 8.466], [6.883, 3.891, 10.087], [2.98, 4.545, 12.864], [0.373, 10.377, 11.215], [3.973, 8.956, 6.067], [9.622, 4.948, 12.615], [6.451, 1.424, 6.986], [7.603, 1.876, 11.751], [5.166, 6.994, 20.226], [10.213, 9.863, 7.545], [10.541, 5.292, 11.349], [0.609, 3.98, 10.604], [1.187, 9.284, 5.468], [5.576, 6.126, 9.521], [4.216, 1.885, 15.144], [9.506, 5.06, 7.799], [9.598, 6.084, 10.283], [3.679, 3.119, 12.464], [5.422, 9.258, 8.385], [1.712, 4.614, 7.525], [3.032, 2.526, 6.792], [6.487, 8.022, 6.336], [5.645, 2.652, 6.274], [4.04, 6.642, 9.795], [9.346, 2.083, 6.248], [3.34, 6.514, 8.365], [2.411, 8.58, 6.339], [6.914, 4.845, 7.533], [7.318, 10.2, 13.323], [8.411, 7.38, 8.072], [0.277, 9.464, 9.92], [9.363, 10.221, 11.85], [1.401, 2.586, 10.5], [0.404, 7.352, 8.468], [8.251, 6.157, 5.749], [1.647, 2.975, 7.547], [6.047, 0.08, 6.183], [3.444, 9.517, 11.191], [5.942, 1.275, 8.519], [6.774, 3.267, 11.593], [10.173, 9.781, 5.924], [5.651, 10.468, 9.475], [8.738, 3.546, 5.765], [4.23, 0.116, 10.273], [0.667, 8.96, 8.489], [5.217, 3.124, 11.988], [1.918, 9.925, 11.656], [5.356, 9.621, 17.0], [2.39, 6.521, 15.431], [1.799, 4.409, 22.98], [8.796, 4.403, 22.986], [0.047, 0.268, 22.688], [0.052, 6.993, 24.081], [8.875, 5.082, 18.834], [5.354, 9.55, 20.787], [7.05, 5.518, 22.701], [8.762, 0.303, 18.733], [7.05, 0.269, 22.695], [5.302, 5.849, 24.512], [0.032, 2.99, 22.497], [3.548, 1.74, 24.081], [2.805, 3.369, 18.392], [1.797, 0.6, 24.498], [1.68, 3.858, 16.459], [5.296, 3.037, 24.465], [1.865, 7.221, 20.279], [1.807, 8.293, 24.444], [3.566, 8.242, 22.493], [0.044, 1.741, 24.08], [6.022, 5.346, 15.696], [3.557, 6.995, 24.08], [10.022, 1.265, 17.01], [8.803, 8.29, 24.458], [8.611, 9.983, 16.415], [1.803, 5.853, 24.504], [1.791, 3.04, 24.447], [5.303, 9.655, 22.976], [3.61, 8.079, 20.382], [8.799, 0.595, 24.506], [3.552, 0.269, 22.686], [5.307, 8.291, 24.456], [6.842, 2.833, 20.418], [1.555, 1.976, 17.158], [5.302, 4.404, 22.989], [-0.096, 7.944, 15.955], [5.66, 0.048, 18.958], [1.837, 4.196, 20.899], [3.493, 3.134, 20.332], [5.294, 0.594, 24.504], [8.751, 3.87, 20.758], [3.841, 7.727, 16.813], [7.046, 1.741, 24.088], [3.913, 9.218, 18.688], [8.798, 9.654, 22.979], [9.952, 6.841, 18.823], [8.805, 5.847, 24.51], [3.556, 2.99, 22.5], [4.684, 3.386, 15.675], [3.554, 5.517, 22.696], [0.15, 8.239, 20.172], [7.772, 6.241, 20.01], [7.285, 0.932, 20.069], [5.26, 4.044, 20.864], [8.79, 3.038, 24.464], [7.044, 2.988, 22.503], [1.801, 9.659, 22.973], [1.716, 9.784, 20.641], [0.049, 5.516, 22.695], [6.97, 7.933, 20.429], [1.865, 0.623, 18.608], [0.198, 2.965, 20.427], [10.107, 9.294, 18.494], [8.836, 9.073, 20.863], [7.067, 1.259, 17.599], [8.995, 7.964, 17.282], [7.395, 3.449, 18.516], [0.046, 8.24, 22.495], [7.055, 6.995, 24.087], [6.566, 9.772, 15.105], [7.056, 8.239, 22.498], [7.328, 9.077, 18.715], [3.113, 5.572, 17.495], [5.481, 0.917, 15.054], [7.332, 4.321, 12.704], [1.628, 8.566, 14.437], [4.363, 8.45, 13.473], [2.513, 4.34, 17.396], [5.312, 8.465, 14.42], [-0.076, 3.832, 18.685], [3.051, 1.326, 16.13], [8.264, 5.755, 14.329], [8.341, 5.866, 17.004], [1.83, 0.504, 19.945], [5.882, 3.988, 15.842], [9.794, 0.174, 16.206], [2.614, 5.449, 11.9], [2.456, 7.474, 14.447], [2.012, 1.668, 20.678], [3.465, 5.568, 10.852], [7.411, 7.775, 15.842], [8.396, 4.997, 13.193], [3.422, 7.424, 13.485], [9.969, 1.244, 19.9], [7.136, 2.607, 17.414], [3.105, 6.589, 16.574], [0.592, 8.873, 15.258], [4.934, 1.81, 19.606], [6.983, 3.228, 16.215], [4.343, 8.811, 17.423], [0.294, 10.232, 15.384]]}, "run_times": ["melt and quench of 2 cells with the learned potential PET-MAD, 64 runs (174 atoms): 2,327 to 4,877 s each on 4 vCPUs (AMD EPYC, Intel Xeon).", "r²SCAN relaxation, 128 runs (174 atoms): 106 to 581 s each on 16 vCPUs (AMD EPYC, Intel Xeon).", "HSE06 single point, 4 runs (174 atoms): 406 to 969 s each on 16 vCPUs (AMD EPYC, Intel Xeon)."]}